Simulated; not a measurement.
{"formula": "Zn2V2O7", "space_group": "C2/c", "property": "point defect", "of": {"defect": "interstitial Zn"}, "method": {"name": "HSE06 supercell at one k-point, with the atoms held where r²SCAN left them after a search in PBEsol, and corrected for its size", "program": "VASP 6.6.1, with our DFT code for the band gap and the permittivities, and pydefect 0.10.1 for the correction", "known_error": "This sort of defect wasn't checked systematically, but donors' levels deeper than 0.1 eV were 0.3 eV from measured ones on average, and anion vacancies' 0.5 eV."}, "notes": ["Charges from +2 to 0 were calculated, in a supercell of 88 atoms whose images lie 10.1 Å apart. There, at one mean-value k-point, away from Γ, VASP relaxed seven defect structures with PBEsol, and then, with r²SCAN, the best at each charge that the defect held. A relaxation stops, often at its first step in the second functional, once it is predicted to gain under 4 meV more in the first or 8 meV in the second, and that gain is counted. One that runs out of steps may have up to 50 meV left. The size correction (after Kumagai and Oba) uses a static permittivity of 8.7 to 10.6 by axis.", "Each charge's spin was chosen in PBEsol, at a k-point that splits degenerate levels, so a higher one may be the true one. Only its likeliest places were calculated, so a lower one may have been missed. Only the nearest neighbours are listed, so longer bonds may be left out.", "In such a compound of V, HSE06's gap may be too wide as well as too narrow, and the levels' depths err with it.", "The remaining notes are on the crystal's structure and ground state.", "In our tests on thirteen oxides of pentavalent V, the gap in r²SCAN was from 13% narrower than the measured one to 30% wider, and more often wider."], "caution": "Some of these results are doubtful; see the notes after them.", "values": {"host_band_gap_eV": 4.04, "stable_charges": [2, 1, 0], "further_charges_may_be_stable": true, "transition_levels": [{"charges": "+2/+1", "above_valence_band_eV": 2.54, "below_conduction_band_eV": 1.5}, {"charges": "+1/0", "above_valence_band_eV": null, "below_conduction_band_eV": null}]}, "structure": {"cell": {"a": 7.47, "b": 8.262, "c": 10.1, "beta": 111.62}, "sites": [["Zn", "8f", 0.1773, 0.0744, 0.4791], ["V", "8f", 0.2436, 0.255, 0.7936], ["O", "4e", 0, 0.6879, 0.25], ["O", "8f", 0.1108, 0.096, 0.105], ["O", "8f", 0.2156, 0.2703, 0.3618], ["O", "8f", 0.2169, 0.4163, 0.1143]], "relaxed_in": "r²SCAN", "starting_structure": "a calculated one from the Materials Project"}, "ground_state": {"method": "r²SCAN", "program": "our DFT code", "energy_above_hull_meV_per_atom": 0, "magnetic_order": "none"}, "notes_on_the_results": {"notes": ["VASP then ran HSE06 on two of the defect's structures and on the perfect cell, with the atoms held. Those are the states that were stable in r²SCAN or might become so, and the hybrid hasn't tested any other charge. The valence-band top is the perfect cell's highest level, moved by r²SCAN's step from its k-point to the true top, and the gap of 4.0 eV is HSE06's by our DFT code.", "As the Fermi level rises through the gap, the defect's charge goes from +2 to +1, then 0. (+2/+1) lies 2.54 eV above the valence-band top and 1.50 eV below the conduction-band bottom. (+1/0) isn't settled: at a charge of 0, a further electron may well be held like the one before it, but this method can't show by how much. It isn't known whether the defect can turn negative.", "Counting from the valence-band top, the study from r²SCAN's energies, in the same gap, has (+2/+1) at 2.76 eV; (+1/0) not settled. That study's energy at a charge of +1 isn't plain r²SCAN's, whose self-interaction tends to spread a carrier. The trapped electron's energy is taken from its orbital, as calculated in the same structure without that carrier.", "At a charge of +2, it has 4 O at 1.91 to 2.02 Å. At a charge of +1, with one unpaired electron and 81% of the atoms' spin on one V, it has 4 O at 1.88 to 2.03 Å.", "At a charge of +1, HSE06 leaves a force of 1.1 eV/Å, net of any in the perfect cell, on an atom, so that state might gain up to some tenths of an eV by relaxing. With self-interaction taken out, the study in r²SCAN traps an electron 1.28 eV from the conduction-band bottom, at a charge of +1. Methods can differ by half an eV or more on such a carrier, even on one structure."]}, "run_times": {"this_property": ["Our DFT code, r²SCAN single point (22 atoms, 30 k-points): 11 s on 4 vCPUs (AMD EPYC).", "Our DFT code, HSE06 single point with band energies (22 atoms, 30 k-points, bands at 2 k-points): 1.9 min on 16 vCPUs (AMD EPYC).", "Our DFT code, r²SCAN single point with band energies (22 atoms, 75 k-points, bands at 4 k-points): 13 s on 4 vCPUs (AMD EPYC).", "Our DFT code, r²SCAN DFPT Γ-point phonons, permittivity and Born charges with their ground state (22 atoms, 48 k-points, further k-points of its own for the field's response): 45 s on 16 vCPUs (AMD EPYC).", "pydefect, finite-size charge corrections, 16 runs: 2 to 4 s each on 4 vCPUs, summing to 43 s.", "Its runs, timed or not, include those on the perfect crystal, and the semilocal search for the defect's structures."]}}